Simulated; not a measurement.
{"formula": "BaPd2Sb2", "space_group": "I4/mmm", "property": "phonon-limited electrical resistivity", "method": {"name": "An attempt at harmonic phonons and their coupling to the electrons by linear response in PBEsol, with spin–orbit coupling", "program": "dft", "known_error": "In our tests on 16 heavy metals it gave 0.6 to 1.3 times the measured resistivities, and typically 0.85 times."}, "notes": ["The second relaxation and the linear response have no dispersion forces.", "The second relaxation has no spin–orbit coupling.", "It's in PBEsol since we don't run r²SCAN's linear response with spin–orbit coupling."], "caution": "The crystal's structure or ground state is in some doubt; see the notes after the results.", "structure": {"cell": {"a": 4.715, "c": 11.056}, "sites": [["Ba", "2a", 0, 0, 0], ["Pd", "4d", 0, 0.5, 0.25], ["Sb", "4e", 0, 0, 0.3653]], "relaxed_in": "r²SCAN+rVV10", "starting_structure": "a calculated one from the Materials Project"}, "values": {"resistivity_300K_microohm_cm": null}, "ground_state": {"method": "r²SCAN+rVV10", "program": "dft", "energy_above_hull_meV_per_atom": 12, "magnetic_order": "none"}, "notes_on_the_results": {"notes": ["No value is given. In PBEsol it has an imaginary harmonic phonon, of 5.5i meV at Γ. The crystal may distort, or be held by its atoms' own motion, or the functional may be wrong. Over the two modes of that frequency, Pd has 64% of the atoms' mean square displacement and Sb 36%. That displacement is 100% in the plane of a and b. Of the mean square motion between Pd and its nearest neighbours (Sb), 2% is along the bonds and the rest across them. For the linear response, the crystal was first relaxed again in PBEsol, where its volume is 1.7% smaller.", "The remaining notes are on the crystal's structure and ground state.", "The crystal lies 12 meV per atom above another structure of this formula, one from the Materials Project in space group P4/nmm."]}, "run_times": {"this_property": ["PBEsol single point, 2 runs (5 atoms): 5 s (75 k-points) and 9 s (864 k-points) on 4 vCPUs (AMD EPYC).", "PBEsol relaxation (5 atoms, 400 k-points, 5 steps): 9 s on 4 vCPUs (AMD EPYC).", "PBEsol+SOC DFPT electron–phonon coupling with its ground state, Boltzmann resistivity and Eliashberg equations, stopped early after an imaginary phonon (5 atoms, 432 k-points, 16-point q-mesh): 9.2 min on 60 vCPUs (Intel Xeon).", "Together these used 9.2 vCPU-hours."]}}